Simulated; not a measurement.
{"material": "amorphous Ba₀.₇Ta₀.₃O₁.₄₅ on Si₃Ge", "family": "amorphous insulators on silicon, germanium and other cubic channels", "design": {"channel": "Si3Ge", "host": "Ba", "guest": "Ta", "share": 0.3, "nitrogen": 0}, "what": "one periodic stack of amorphous Ba₀.₇Ta₀.₃O₁.₄₅ and Si₃Ge(001), with two interfaces", "formula": "Ba28Ta12Ge24O74Si64", "method": "A stack is periodic, with two abrupt interfaces on Si₃Ge(001), and has no native oxide, interlayer, hydrogen or fixed charge. The insulator has just enough extra anions to take the electrons of the faces' cut bonds. The channel is an unstrained, ordered cell of eight atoms, and not a random alloy. The insulator was melted and quenched between the faces by the learned potential PET-MAD, with every mass set to 25 u, under restraints that keep the channel whole, its back bonds free of anions, the anions apart and the film unpolarised. Then r²SCAN relaxed it for up to about eight steps at one k-point, with the channel's inner planes held, and lined up the two sides by the potentials at their atoms. The insulator's edges are medians over 6 cells of the glass alone, which PET-MAD quenched and r²SCAN relaxed. They are from PBE0 with 1/ε∞ of exact exchange, in one snapshot of PET-MAD's zero-point and 300 K vibrations. The channel's edges are HSE06's at r²SCAN's lattice, with the valence edge raised as spin–orbit coupling raises r²SCAN's. The code is our DFT code, but for the channel's lattice and spin–orbit shift and the glass's ε∞, which are VASP's.", "check_against_measurements": {"summary": "This method failed its check, against internal photoemission from one group on 12 channels and photoemission from seven groups on silicon. Between channels, a change in the insulator's conduction edge over the channel's valence edge was 0.68 eV off (root mean square), where 0.5 was allowed and predicting no change gives 0.70. A change of insulator was 0.69 eV off for electrons, against 0.64, and 0.87 for holes, against 0.92. Without silica, both were about twice as far off as predicting no change. Against internal photoemission, the conduction edges of insulators other than silica lay 0.5 eV too low on silicon, on average, and 0.5 eV too high on germanium. Barriers for holes were 0.7 eV too high on average, and Al₂O₃'s and HfO₂'s on silicon 0.9 to 2.3 eV too high. Nine of the alloy channels weren't compared, SiGe among them. The channel's gap, which the barrier for electrons subtracts, is unchecked, as are the density, the permittivity and the bonds.", "properties": {}}, "caveats": ["The potential feels no long-range field, and it sets where the ions near the interface end up, and so the interface's dipole. Melting eight pairs again in r²SCAN moved their mean barriers by up to 0.7 eV, and the standard errors leave that out.", "A stack has a gap if r²SCAN gives it over 0.3 eV at its one k-point. The others are averaged in, and the mean is unsound if they are the majority.", "By our own rule, a cell is partly crystallised if its cations' strongest Bragg peak is over half a perfect crystal's. Glassy ones have 0.15 to 0.4 of it, and some lie between.", "The hybrid's gaps of these glasses can miss those of real films by about 2 eV either way. Silica's is 9.9 eV against a measured 8.9 (Afanas'ev and Stesmans, 2000)."], "this_stack": {"electron_barrier_ev": 1.254, "hole_barrier_ev": 2.94, "r2scan_gap_at_one_k_point_ev": 1.075}, "mean_of_all_stacks": {"electron_barrier_ev": 1.766, "hole_barrier_ev": 2.428, "percent_with_a_gap": 80.0}, "partly_crystallised": false, "strongest_bragg_peak_of_the_cations": 0.244, "mean_atom_of_the_channel_faces": {"bonds_to_insulator_anions": 2.0, "bonds_to_insulator_cations": 0.0, "bonds_along_the_face": 0.0, "share_with_under_four_bonds": 0.0}, "largest_force_left_ev_angstrom": 0.072, "quench_ps": 13.8, "structure_from_learned_potential": {"lattice_angstrom": [[10.99, 0.0, 0.0], [0.0, 10.99, 0.0], [0.0, 0.0, 34.773]], "sites_fractional": [["Si", 0.9879, 0.978, 0.3939], ["Si", 0.2698, 0.2714, 0.3991], ["Si", 0.0274, 0.5128, 0.397], ["Si", 0.232, 0.7255, 0.3975], ["Si", 0.5254, 0.0207, 0.3964], ["Si", 0.7332, 0.2249, 0.398], ["Si", 0.4782, 0.4747, 0.398], ["Si", 0.7731, 0.7722, 0.3951], ["Ge", 0.1278, 0.3695, 0.3569], ["Si", 0.3803, 0.1307, 0.3589], ["Ge", 0.129, 0.868, 0.3563], ["Si", 0.3784, 0.6229, 0.3582], ["Ge", 0.6225, 0.3679, 0.3585], ["Si", 0.8795, 0.1266, 0.3576], ["Ge", 0.6234, 0.8726, 0.3566], ["Si", 0.8801, 0.6229, 0.3584], ["Si", 0.9997, 0.2493, 0.3169], ["Ge", 0.2544, 0.0033, 0.3178], ["Si", 0.9992, 0.7471, 0.3162], ["Ge", 0.2516, 0.5011, 0.3164], ["Si", 0.4992, 0.2491, 0.3162], ["Ge", 0.7524, 0.0015, 0.3164], ["Si", 0.4983, 0.7476, 0.3171], ["Ge", 0.7498, 0.4993, 0.3181], ["Si", 0.1236, 0.1264, 0.2765], ["Si", 0.3764, 0.3736, 0.2765], ["Si", 0.1236, 0.6264, 0.2765], ["Si", 0.3764, 0.8736, 0.2765], ["Si", 0.6236, 0.1264, 0.2765], ["Si", 0.8764, 0.3736, 0.2765], ["Si", 0.6236, 0.6264, 0.2765], ["Si", 0.8764, 0.8736, 0.2765], ["Si", 0.9986, 0.0014, 0.2379], ["Si", 0.2514, 0.2486, 0.2379], ["Si", 0.9986, 0.5014, 0.2379], ["Si", 0.2514, 0.7486, 0.2379], ["Si", 0.4986, 0.0014, 0.2379], ["Si", 0.7514, 0.2486, 0.2379], ["Si", 0.4986, 0.5014, 0.2379], ["Si", 0.7514, 0.7486, 0.2379], ["Ge", 0.1236, 0.3736, 0.1984], ["Si", 0.3764, 0.1264, 0.1984], ["Ge", 0.1236, 0.8736, 0.1984], ["Si", 0.3764, 0.6264, 0.1984], ["Ge", 0.6236, 0.3736, 0.1984], ["Si", 0.8764, 0.1264, 0.1984], ["Ge", 0.6236, 0.8736, 0.1984], ["Si", 0.8764, 0.6264, 0.1984], ["Si", 0.9986, 0.2486, 0.158], ["Ge", 0.2514, 0.0014, 0.158], ["Si", 0.9986, 0.7486, 0.158], ["Ge", 0.2514, 0.5014, 0.158], ["Si", 0.4986, 0.2486, 0.158], ["Ge", 0.7514, 0.0014, 0.158], ["Si", 0.4986, 0.7486, 0.158], ["Ge", 0.7514, 0.5014, 0.158], ["Si", 0.1236, 0.1264, 0.1185], ["Si", 0.3764, 0.3736, 0.1185], ["Si", 0.1236, 0.6264, 0.1185], ["Si", 0.3764, 0.8736, 0.1185], ["Si", 0.6236, 0.1264, 0.1185], ["Si", 0.8764, 0.3736, 0.1185], ["Si", 0.6236, 0.6264, 0.1185], ["Si", 0.8764, 0.8736, 0.1185], ["Si", 0.003, 0.9998, 0.0797], ["Si", 0.2489, 0.2486, 0.0791], ["Si", 0.9977, 0.5021, 0.0799], ["Si", 0.2512, 0.7494, 0.0798], ["Si", 0.5003, 0.0041, 0.0791], ["Si", 0.7515, 0.2457, 0.0796], ["Si", 0.5008, 0.5012, 0.0799], ["Si", 0.7488, 0.7499, 0.0795], ["Ge", 0.1149, 0.3703, 0.0401], ["Si", 0.3773, 0.1296, 0.0392], ["Ge", 0.1254, 0.8721, 0.0391], ["Si", 0.3847, 0.6346, 0.0412], ["Ge", 0.6201, 0.3675, 0.0406], ["Si", 0.8848, 0.1278, 0.0408], ["Ge", 0.6283, 0.8798, 0.0392], ["Si", 0.8739, 0.6261, 0.0405], ["Si", 0.9786, 0.2651, 0.9976], ["Ge", 0.2711, 0.9843, 0.9987], ["Si", 0.9826, 0.7615, 0.0015], ["Ge", 0.2581, 0.4968, 0.0055], ["Si", 0.4748, 0.2739, 0.9987], ["Ge", 0.7772, 0.9915, 0.9986], ["Si", 0.4905, 0.7735, 0.9998], ["Ge", 0.7612, 0.4806, 0.0011], ["O", 0.2724, 0.77, 0.4398], ["O", 0.159, 0.0911, 0.8676], ["O", 0.634, 0.1174, 0.4068], ["O", 0.5206, 0.7471, 0.5945], ["O", 0.0937, 0.6456, 0.7632], ["Ba", 0.2713, 0.0078, 0.465], ["O", 0.7773, 0.5442, 0.533], ["Ta", 0.5457, 0.4394, 0.6371], ["O", 0.7954, 0.6153, 0.8385], ["O", 0.0513, 0.7699, 0.8903], ["O", 0.8461, 0.7722, 0.5815], ["O", 0.0405, 0.0058, 0.4366], ["O", 0.2487, 0.6631, 0.5828], ["Ta", 0.541, 0.2701, 0.7255], ["O", 0.7713, 0.983, 0.8015], ["O", 0.4495, 0.1369, 0.7102], ["Ta", 0.7528, 0.0292, 0.8526], ["Ba", 0.5619, 0.397, 0.5374], ["Ta", 0.4614, 0.7839, 0.645], ["O", 0.3743, 0.6649, 0.6706], ["O", 0.0344, 0.6922, 0.9641], ["O", 0.0207, 0.6683, 0.5268], ["O", 0.2392, 0.0219, 0.9512], ["Ba", 0.5123, 0.9736, 0.7796], ["O", 0.3475, 0.9046, 0.6352], ["Ba", 0.1594, 0.8854, 0.5761], ["O", 0.2895, 0.6822, 0.8979], ["Ta", 0.1329, 0.6432, 0.9164], ["Ba", 0.0138, 0.9968, 0.9202], ["O", 0.175, 0.0709, 0.6838], ["Ba", 0.4688, 0.296, 0.8277], ["O", 0.639, 0.3315, 0.6083], ["O", 0.1216, 0.3448, 0.5213], ["O", 0.9689, 0.9014, 0.692], ["O", 0.5338, 0.565, 0.8036], ["O", 0.1307, 0.6181, 0.408], ["Ta", 0.6342, 0.5773, 0.8461], ["Ba", 0.9216, 0.8459, 0.4795], ["O", 0.8779, 0.8777, 0.4033], ["O", 0.3846, 0.8695, 0.9869], ["O", 0.2934, 0.3493, 0.8661], ["Ta", 0.226, 0.2389, 0.5469], ["O", 0.3827, 0.2603, 0.5302], ["Ba", 0.8092, 0.736, 0.6612], ["Ta", 0.3986, 0.6786, 0.5599], ["O", 0.5904, 0.8329, 0.6748], ["O", 0.8218, 0.9, 0.8789], ["O", 0.8691, 0.3604, 0.987], ["O", 0.4001, 0.7825, 0.7573], ["Ta", 0.8981, 0.6232, 0.5617], ["O", 0.3722, 0.3817, 0.9911], ["O", 0.4338, 0.3732, 0.7505], ["Ba", 0.2213, 0.2435, 0.7383], ["Ta", 0.0176, 0.5165, 0.7381], ["Ba", 0.2066, 0.8291, 0.724], ["O", 0.8787, 0.5652, 0.7111], ["O", 0.1844, 0.0791, 0.5338], ["Ta", 0.0144, 0.0453, 0.669], ["O", 0.4245, 0.5775, 0.5173], ["O", 0.9476, 0.539, 0.6054], ["O", 0.781, 0.2787, 0.438], ["Ba", 0.4577, 0.5319, 0.9277], ["O", 0.2232, 0.2654, 0.5998], ["O", 0.6352, 0.2078, 0.7647], ["O", 0.7065, 0.5079, 0.9548], ["O", 0.5406, 0.5262, 0.4364], ["O", 0.6428, 0.3486, 0.6896], ["O", 0.1151, 0.4488, 0.7002], ["O", 0.0951, 0.1407, 0.7911], ["O", 0.5702, 0.6959, 0.8782], ["Ba", 0.7687, 0.5041, 0.4566], ["O", 0.2104, 0.2185, 0.4375], ["Ba", 0.7766, 0.7188, 0.9255], ["O", 0.0678, 0.5151, 0.8911], ["O", 0.4566, 0.5088, 0.5951], ["Ba", 0.8499, 0.3836, 0.6573], ["Ba", 0.8761, 0.1682, 0.7651], ["O", 0.4136, 0.3694, 0.6638], ["Ba", 0.7996, 0.0051, 0.5753], ["O", 0.5128, 0.2361, 0.9561], ["Ba", 0.4292, 0.904, 0.9053], ["Ba", 0.5186, 0.6069, 0.7308], ["Ba", 0.3727, 0.1365, 0.6417], ["Ba", 0.3032, 0.7035, 0.8197], ["O", 0.4754, 0.9643, 0.4356], ["O", 0.8464, 0.1667, 0.8627], ["O", 0.7575, 0.0502, 0.9531], ["Ba", 0.7278, 0.2722, 0.9247], ["O", 0.6386, 0.5691, 0.6554], ["O", 0.6137, 0.4327, 0.8736], ["O", 0.9918, 0.4631, 0.4393], ["O", 0.0331, 0.2105, 0.959], ["O", 0.8843, 0.0241, 0.5164], ["Ta", 0.2127, 0.0333, 0.8193], ["Ba", 0.4988, 0.7454, 0.4618], ["Ba", 0.9491, 0.7796, 0.8217], ["O", 0.9959, 0.0215, 0.6161], ["O", 0.5901, 0.0601, 0.8626], ["Ba", 0.2549, 0.2542, 0.9286], ["O", 0.9921, 0.3885, 0.7719], ["O", 0.1427, 0.8915, 0.7963], ["Ba", 0.984, 0.2094, 0.4718], ["O", 0.3662, 0.3821, 0.4111], ["O", 0.7355, 0.7333, 0.4386], ["O", 0.2259, 0.5359, 0.9574], ["O", 0.3367, 0.1229, 0.7922], ["O", 0.8855, 0.8638, 0.9846], ["Ba", 0.2215, 0.4881, 0.6332], ["O", 0.3646, 0.8179, 0.532], ["Ba", 0.0728, 0.326, 0.845], ["O", 0.9238, 0.1751, 0.6883], ["O", 0.5523, 0.727, 0.9611], ["O", 0.3463, 0.9246, 0.8381], ["Ba", 0.186, 0.5372, 0.4847]]}, "structure_after_r2scan": {"lattice_angstrom": [[10.99, 0.0, 0.0], [0.0, 10.99, 0.0], [0.0, 0.0, 34.773]], "sites_fractional": [["Si", 0.9837, 0.9777, 0.3938], ["Si", 0.2705, 0.2678, 0.3972], ["Si", 0.0255, 0.5131, 0.3958], ["Si", 0.2311, 0.724, 0.3958], ["Si", 0.5242, 0.0199, 0.3962], ["Si", 0.7316, 0.2228, 0.3968], ["Si", 0.4751, 0.4735, 0.3964], ["Si", 0.7694, 0.7725, 0.3937], ["Ge", 0.1255, 0.368, 0.3567], ["Si", 0.3814, 0.129, 0.358], ["Ge", 0.1275, 0.8699, 0.3565], ["Si", 0.3779, 0.6229, 0.3574], ["Ge", 0.6209, 0.3663, 0.3579], ["Si", 0.8787, 0.1265, 0.3572], ["Ge", 0.6209, 0.8729, 0.3559], ["Si", 0.878, 0.6229, 0.358], ["Si", 0.9986, 0.2484, 0.3162], ["Ge", 0.2542, 0.003, 0.3172], ["Si", 0.9988, 0.7472, 0.3161], ["Ge", 0.2504, 0.5003, 0.3161], ["Si", 0.4987, 0.2479, 0.3155], ["Ge", 0.7523, 0.0013, 0.316], ["Si", 0.4975, 0.7471, 0.3163], ["Ge", 0.7491, 0.4986, 0.3176], ["Si", 0.1236, 0.1264, 0.2765], ["Si", 0.3764, 0.3736, 0.2765], ["Si", 0.1236, 0.6264, 0.2765], ["Si", 0.3764, 0.8736, 0.2765], ["Si", 0.6236, 0.1264, 0.2765], ["Si", 0.8764, 0.3736, 0.2765], ["Si", 0.6236, 0.6264, 0.2765], ["Si", 0.8764, 0.8736, 0.2765], ["Si", 0.9986, 0.0014, 0.2379], ["Si", 0.2514, 0.2486, 0.2379], ["Si", 0.9986, 0.5014, 0.2379], ["Si", 0.2514, 0.7486, 0.2379], ["Si", 0.4986, 0.0014, 0.2379], ["Si", 0.7514, 0.2486, 0.2379], ["Si", 0.4986, 0.5014, 0.2379], ["Si", 0.7514, 0.7486, 0.2379], ["Ge", 0.1236, 0.3736, 0.1984], ["Si", 0.3764, 0.1264, 0.1984], ["Ge", 0.1236, 0.8736, 0.1984], ["Si", 0.3764, 0.6264, 0.1984], ["Ge", 0.6236, 0.3736, 0.1984], ["Si", 0.8764, 0.1264, 0.1984], ["Ge", 0.6236, 0.8736, 0.1984], ["Si", 0.8764, 0.6264, 0.1984], ["Si", 0.9986, 0.2486, 0.158], ["Ge", 0.2514, 0.0014, 0.158], ["Si", 0.9986, 0.7486, 0.158], ["Ge", 0.2514, 0.5014, 0.158], ["Si", 0.4986, 0.2486, 0.158], ["Ge", 0.7514, 0.0014, 0.158], ["Si", 0.4986, 0.7486, 0.158], ["Ge", 0.7514, 0.5014, 0.158], ["Si", 0.1236, 0.1264, 0.1185], ["Si", 0.3764, 0.3736, 0.1185], ["Si", 0.1236, 0.6264, 0.1185], ["Si", 0.3764, 0.8736, 0.1185], ["Si", 0.6236, 0.1264, 0.1185], ["Si", 0.8764, 0.3736, 0.1185], ["Si", 0.6236, 0.6264, 0.1185], ["Si", 0.8764, 0.8736, 0.1185], ["Si", 0.0016, 0.0009, 0.0796], ["Si", 0.2466, 0.2511, 0.0792], ["Si", 0.997, 0.5024, 0.0797], ["Si", 0.2509, 0.7499, 0.0796], ["Si", 0.4996, 0.0046, 0.0791], ["Si", 0.7505, 0.2472, 0.0792], ["Si", 0.4994, 0.5016, 0.0793], ["Si", 0.7487, 0.7501, 0.0793], ["Ge", 0.1138, 0.3728, 0.039], ["Si", 0.3746, 0.1317, 0.0398], ["Ge", 0.1237, 0.8723, 0.0392], ["Si", 0.3811, 0.6338, 0.04], ["Ge", 0.6186, 0.3684, 0.0395], ["Si", 0.8846, 0.1304, 0.0402], ["Ge", 0.6269, 0.8795, 0.0391], ["Si", 0.8734, 0.6259, 0.0398], ["Si", 0.9764, 0.2695, 0.9964], ["Ge", 0.2658, 0.9898, 0.9996], ["Si", 0.9834, 0.7615, 0.0011], ["Ge", 0.2552, 0.4975, 0.0032], ["Si", 0.4699, 0.2736, 0.9987], ["Ge", 0.777, 0.9921, 0.9992], ["Si", 0.4834, 0.7776, 0.0003], ["Ge", 0.7597, 0.482, 0.9999], ["O", 0.2703, 0.7661, 0.4387], ["O", 0.153, 0.099, 0.8672], ["O", 0.6339, 0.115, 0.4079], ["O", 0.5001, 0.7401, 0.5913], ["O", 0.0728, 0.6435, 0.7596], ["Ba", 0.2619, 0.9994, 0.4637], ["O", 0.7509, 0.5575, 0.5287], ["Ta", 0.5342, 0.4417, 0.6345], ["O", 0.7827, 0.6006, 0.8247], ["O", 0.0778, 0.7992, 0.8934], ["O", 0.7971, 0.7975, 0.5731], ["O", 0.0296, 0.0068, 0.4374], ["O", 0.2264, 0.6483, 0.5785], ["Ta", 0.5177, 0.2816, 0.7182], ["O", 0.734, 0.9998, 0.8008], ["O", 0.4336, 0.1402, 0.7058], ["Ta", 0.7438, 0.0257, 0.8536], ["Ba", 0.5469, 0.3919, 0.5342], ["Ta", 0.4454, 0.7698, 0.6435], ["O", 0.3443, 0.6658, 0.6717], ["O", 0.0336, 0.6961, 0.9625], ["O", 0.9909, 0.6922, 0.5269], ["O", 0.2339, 0.027, 0.9517], ["Ba", 0.4976, 0.9851, 0.7741], ["O", 0.3316, 0.889, 0.6299], ["Ba", 0.1444, 0.8764, 0.5736], ["O", 0.3001, 0.6918, 0.9], ["Ta", 0.1397, 0.6566, 0.9153], ["Ba", 0.0059, 0.0059, 0.921], ["O", 0.1559, 0.0601, 0.6842], ["Ba", 0.4516, 0.3096, 0.8227], ["O", 0.6452, 0.355, 0.6044], ["O", 0.1399, 0.3505, 0.5198], ["O", 0.9458, 0.8946, 0.6916], ["O", 0.5085, 0.5629, 0.8053], ["O", 0.13, 0.6168, 0.4061], ["Ta", 0.6285, 0.5733, 0.843], ["Ba", 0.8825, 0.8754, 0.4807], ["O", 0.873, 0.8783, 0.4026], ["O", 0.3802, 0.8765, 0.9878], ["O", 0.2795, 0.3531, 0.8633], ["Ta", 0.2152, 0.2331, 0.5501], ["O", 0.383, 0.2345, 0.5481], ["Ba", 0.7849, 0.7387, 0.6584], ["Ta", 0.3794, 0.6697, 0.5577], ["O", 0.5651, 0.8413, 0.6724], ["O", 0.8208, 0.8903, 0.875], ["O", 0.8645, 0.361, 0.9845], ["O", 0.3872, 0.7867, 0.7572], ["Ta", 0.8592, 0.6477, 0.5586], ["O", 0.3706, 0.3834, 0.9889], ["O", 0.4098, 0.3805, 0.7444], ["Ba", 0.1974, 0.2433, 0.7369], ["Ta", 0.993, 0.5159, 0.7354], ["Ba", 0.1883, 0.8267, 0.7253], ["O", 0.8541, 0.5609, 0.7075], ["O", 0.1678, 0.0791, 0.5328], ["Ta", 0.9952, 0.0369, 0.6688], ["O", 0.4103, 0.5707, 0.5149], ["O", 0.8995, 0.5752, 0.6055], ["O", 0.7831, 0.2806, 0.436], ["Ba", 0.4621, 0.5366, 0.9281], ["O", 0.1784, 0.2565, 0.6019], ["O", 0.615, 0.2256, 0.7574], ["O", 0.7024, 0.5147, 0.954], ["O", 0.5362, 0.5252, 0.4352], ["O", 0.628, 0.3663, 0.6842], ["O", 0.0876, 0.447, 0.6968], ["O", 0.079, 0.142, 0.7911], ["O", 0.581, 0.6939, 0.877], ["Ba", 0.7633, 0.5063, 0.4525], ["O", 0.2126, 0.2105, 0.4353], ["Ba", 0.7563, 0.738, 0.9307], ["O", 0.0711, 0.5577, 0.8788], ["O", 0.4367, 0.5024, 0.5927], ["Ba", 0.8441, 0.3832, 0.6542], ["Ba", 0.855, 0.1705, 0.7654], ["O", 0.4047, 0.356, 0.6589], ["Ba", 0.7824, 0.0385, 0.5758], ["O", 0.5051, 0.2294, 0.9561], ["Ba", 0.4168, 0.9158, 0.9073], ["Ba", 0.5015, 0.6127, 0.7315], ["Ba", 0.346, 0.1212, 0.6392], ["Ba", 0.3042, 0.7138, 0.8222], ["O", 0.4712, 0.9625, 0.4352], ["O", 0.8421, 0.1608, 0.8625], ["O", 0.7552, 0.0408, 0.9522], ["Ba", 0.7141, 0.2638, 0.9241], ["O", 0.5859, 0.5949, 0.6526], ["O", 0.6101, 0.4286, 0.8706], ["O", 0.991, 0.466, 0.4388], ["O", 0.0335, 0.2195, 0.9572], ["O", 0.8593, 0.0613, 0.5161], ["Ta", 0.2017, 0.0373, 0.8191], ["Ba", 0.4931, 0.7411, 0.4613], ["Ba", 0.9623, 0.7486, 0.8297], ["O", 0.9797, 0.0098, 0.6161], ["O", 0.5905, 0.0625, 0.8718], ["Ba", 0.2552, 0.2543, 0.9276], ["O", 0.9744, 0.387, 0.7693], ["O", 0.1325, 0.8915, 0.7982], ["Ba", 0.9887, 0.2209, 0.4695], ["O", 0.3647, 0.3796, 0.4093], ["O", 0.7264, 0.7369, 0.4371], ["O", 0.2187, 0.5317, 0.9544], ["O", 0.3197, 0.1287, 0.7894], ["O", 0.8868, 0.8662, 0.9854], ["Ba", 0.2135, 0.4844, 0.6331], ["O", 0.3409, 0.8089, 0.5295], ["Ba", 0.0605, 0.3276, 0.8449], ["O", 0.9039, 0.1688, 0.6862], ["O", 0.541, 0.7352, 0.9601], ["O", 0.3416, 0.9372, 0.837], ["Ba", 0.1659, 0.5602, 0.4861]]}, "definitions": "The barrier for holes is the channel's valence edge less the insulator's, and that for electrons is the insulator's conduction edge less the channel's. By our own rule, the glass's valence edge passes over one filled level for every 20 anions, which in oxides usually puts it 0.2 to 0.7 eV under the highest, and with nitrogen can put it further. Its conduction edge passes over up to as many empty levels that are spread over fewer than ten atoms.", "run_times": ["r²SCAN and HSE06 on the channel's crystal in our DFT code (8 atoms): 120 s on 16 vCPUs (Intel Xeon).", "melt, quench and vibrations of the glass with PET-MAD, 6 runs (98 atoms): 1,213 to 2,174 s each on 4 vCPUs (AMD EPYC, Intel Xeon).", "r²SCAN relaxation of the glass in our DFT code, 6 runs (98 atoms): 298 to 1,382 s each on 16 vCPUs (Intel Xeon).", "levels of the glass in our DFT code, once with HSE06 and twice with dielectric-dependent PBE0, 6 runs (98 atoms): 363 to 659 s each on 16 vCPUs (AMD EPYC, Intel Xeon).", "melt and quench of the insulator on the channel with PET-MAD, 10 runs (202 atoms): 482 to 1,589 s each on 16 vCPUs (AMD EPYC, Intel Xeon).", "r²SCAN relaxation of the stack in our DFT code, 10 runs (202 atoms): 162 to 813 s each on 16 vCPUs (AMD EPYC, Intel Xeon)."]}